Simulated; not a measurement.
{"formula": "K2Pd3PtSe6", "space_group": "R-3m", "property": "orbital make-up of the electronic states", "method": {"name": "r²SCAN+rVV10, with Löwdin's projections of the states", "program": "our DFT code", "known_error": "In our tests on 61 crystals, our DFT code and VASP agreed within 0.05 eV on a centre and 1 point on a share nine times in ten, but another choice of orbitals often changes a share by 10 to 60% of itself, and typically moves a centre by 0.1 eV, or by 0.3 for an early metal's d and 0.7 for a metal's p."}, "notes": ["Our DFT code projects the states on free atoms' orbitals, made orthogonal by Löwdin's method, and our own script averages over energy, so counts and shares are approximate.", "A shell's centre is the mean energy of the middle 80% of its filled states, over all its element's atoms, and its marks are the means around their 10% and 90% points. Its count includes its share of the bonds, so a formally empty shell has one too.", "Energies are from the valence-band top, and states are counted down to −12 eV, or −17 for K 3p and Se 4p. A shell may have gaps between its marks, so its centre is a mean and needn't be a level. Weight in a distant band can pull a mark far out, and the centre too.", "The shares of the highest filled and the lowest empty state are means over any states that are degenerate with them. Those within 0.3 eV can differ, since a flatter band nearby can outweigh that state.", "The rest of the states lies in shells that aren't named, such as most elements' outer s, or in no orbital, as between the atoms. Most metals' empty p shells aren't projected on, so their neighbours' counts and shares take in part of that weight.", "These states are calculated without spin–orbit coupling, which would split Pt 5d and Se 4p.", "The remaining notes are on the crystal's structure and ground state.", "The gap in r²SCAN+rVV10 is typically 20 to 30% too narrow, by our tests.", "With spin–orbit coupling a gap in r²SCAN+rVV10 is usually too narrow, so it needn't be nearer the real one than the gap without."], "structure": {"cell": {"a": 7.302, "c": 19.274}, "sites": [["K", "6c", 0, 0, 0.2997], ["Pd", "9d", 0.5, 0, 0.5], ["Pt", "3b", 0, 0, 0.5], ["Se", "18h", 0.1633, 0.8367, 0.0993]], "relaxed_in": "r²SCAN+rVV10", "starting_structure": "a calculated one from the Open Quantum Materials Database"}, "values": {"filled_shells": {"K 3p": {"electrons_per_atom": 6.0, "centre_eV": -13.75, "lower_mark_eV": -13.9, "upper_mark_eV": -13.5}, "Pd 4d": {"electrons_per_atom": 9.0, "centre_eV": -2.3, "lower_mark_eV": -4.4, "upper_mark_eV": -0.7}, "Pt 5d": {"electrons_per_atom": 8.4, "centre_eV": -3.31, "lower_mark_eV": -5.0, "upper_mark_eV": -1.0}, "Se 4p": {"electrons_per_atom": 4.5, "centre_eV": -2.62, "lower_mark_eV": -5.0, "upper_mark_eV": -0.3}}, "shares_within_0.3_eV_of_the_valence_band_top_percent": {"Se 4p": 73, "Pd 4d": 21, "Pt 5d": 3, "the rest": 3}, "shares_within_0.3_eV_of_the_conduction_band_bottom_percent": {"Se 4p": 44, "Pd 4d": 35, "Pt 5d": 2, "the rest": 20}, "shares_of_the_highest_filled_state_percent": {"Se 4p": 75, "Pd 4d": 23, "the rest": 2}, "shares_of_the_lowest_empty_state_percent": {"Pd 4d": 39, "Se 4p": 36, "the rest": 25}}, "ground_state": {"method": "r²SCAN+rVV10", "program": "our DFT code", "energy_above_hull_meV_per_atom": 0, "magnetic_order": "none"}, "notes_on_the_results": {"notes": ["The highest energy at which K 3p holds most of the states is −13.49 eV, with no empty range between that and the next filled states."]}, "run_times": {"this_property": ["Our DFT code, r²SCAN+rVV10 single point with density of states (12 atoms, 4×4×4 k-mesh, 9×9×9 k-mesh for the density of states): 13 s on 16 vCPUs (AMD EPYC)."]}}